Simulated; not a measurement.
{"series": "TaCl2*, on the clean faces of conductors", "what_changes": "the face", "about": "These values are gathered from the members' own records, and the series may have further members that aren't given here. A pair of members is compared in the methods that have both. The methods disagree on it if two put it in opposite orders, each by more than any stated margin, and it's otherwise too close to tell if one is within that margin. Signs are counted likewise. A percentage is null where the mean size is within the margin. Agreement between methods doesn't show that they're right.", "quantities": [{"quantity": "the energy of Ta(solid) + 2 HCl(g) → TaCl2* + H2(g), in eV", "methods_and_checks": ["Plane-wave PAW DFT. rev-vdW-DF2 made the structures and vibrations, from starts that learned potentials proposed, and r²SCAN+rVV10, optB88-vdW and RPBE are single points on those structures. optB88-vdW is close kin to rev-vdW-DF2, so their agreement shows little, and RPBE has no dispersion, so it binds large fragments too weakly. A star marks what is adsorbed. Each fragment is alone in its cell on a clean face, where a film that grows is crowded and rough. Energies are electronic, with no zero-point energy unless they say so. Against 9 binding energies of H, O and small molecules on Ru, Rh and Ir, derived from measurements, the mean absolute error was 0.33 eV (29% of the mean size) in rev-vdW-DF2, 0.49 (43%) in r²SCAN+rVV10, 0.33 (29%) in optB88-vdW and 0.29 (25%) in RPBE. In rev-vdW-DF2, all of them were too strong. RPBE's error is mostly that of NH₃ and two alkanes, which it binds too weakly or not at all. In rev-vdW-DF2, 7 differences between them of over 0.2 eV (0.61 on average) were 25% off, and 100% had the right sign. So rev-vdW-DF2 missed our pass mark (0.2 eV and 25%, with differences under 50% off and 85% right in sign). Trends between faces are barely tested. No measured case had a halogen, a precursor or a large ligand, or was on Mo or a compound. In all 26 whole reactions that were checked against tabulated enthalpies (of metal halides, carbonyls and RuO₄), all four methods put the way from the gaseous precursor to the film too far uphill, by a mean 1.6 to 1.9 eV a molecule (47% to 57% of the mean size). Their spread doesn't show this error, and how it's shared among the steps is unknown."], "members": [{"member": "Al₃Ta(110)", "rev-vdW-DF2": -2.22, "r²SCAN+rVV10": -2.29, "optB88-vdW": -2.4, "RPBE": -1.79}, {"member": "TaSi₂(10-12)", "rev-vdW-DF2": -2.91, "r²SCAN+rVV10": -3.14, "optB88-vdW": -2.99, "RPBE": -2.37}, {"member": "ε-TaN(10-11)", "rev-vdW-DF2": -3.61, "r²SCAN+rVV10": -3.86, "optB88-vdW": -3.78, "RPBE": -2.87}], "agreement": {"margin": 0.05, "all methods but RPBE": {"on_each_member's_sign": {"agree": 3, "disagree": 0}, "on_each_pair's_order": {"agree": 3, "disagree": 0}}, "all methods": {"on_each_member's_sign": {"agree": 3, "disagree": 0}, "on_each_pair's_order": {"agree": 3, "disagree": 0}}, "r²SCAN+rVV10 against rev-vdW-DF2": {"on_each_member's_sign": {"agree": 3, "disagree": 0}, "on_each_pair's_order": {"agree": 3, "disagree": 0}, "mean_difference": -0.183, "mean_absolute_difference_as_percent_of_the_mean_size": 6.3, "mean_absolute_difference_in_changes_between_members_as_percent_of_their_mean_size": 12.9}, "optB88-vdW against rev-vdW-DF2": {"on_each_member's_sign": {"agree": 3, "disagree": 0}, "on_each_pair's_order": {"agree": 3, "disagree": 0}, "mean_difference": -0.143, "mean_absolute_difference_as_percent_of_the_mean_size": 4.9, "mean_absolute_difference_in_changes_between_members_as_percent_of_their_mean_size": 7.2}, "RPBE against rev-vdW-DF2": {"on_each_member's_sign": {"agree": 3, "disagree": 0}, "on_each_pair's_order": {"agree": 3, "disagree": 0}, "mean_difference": 0.57, "mean_absolute_difference_as_percent_of_the_mean_size": 19.6, "mean_absolute_difference_in_changes_between_members_as_percent_of_their_mean_size": 22.3}}}]}